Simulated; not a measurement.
{"formula": "Cs2CrSe3", "space_group": "Cmcm", "property": "plasma frequency and Fermi velocity", "method": {"name": "r²SCAN+rVV10", "program": "The DFT code and BoltzTraP2 26.3.1", "known_error": "In our tests on 28 metals, its plasma frequencies missed the measured ones by 13% in the median and were mostly too high, most of all in the magnets Fe and FeSn, at 1.7 and 2.6 times the measured."}, "notes": ["BoltzTraP2 interpolated the bands from 622 irreducible k-points. The sums over the Fermi surface are at 300 K, without spin–orbit coupling. The plasma frequency is Drude's, unscreened. All electrons are taken to have one mean free path λ, which isn't calculated. Correlations that make electrons heavier are left out.", "These are the figures of the magnetic order that is given, and can change much with that order.", "The remaining notes are on the crystal's structure and ground state.", "Without a U, r²SCAN+rVV10 can turn an insulating sulfide or selenide with moments into a metal, as r²SCAN did GaV₄S₈ in our tests, though most such metals had no gap in HSE06 either.", "r²SCAN+rVV10 can give a metal moments that are too large, or that the real one lacks, and can choose the wrong order."], "structure": {"cell": {"a": 12.699, "b": 9.419, "c": 6.639}, "sites": [["Cs", "8g", 0.1521, 0.1628, 0.25], ["Cr", "4c", 0, 0.577, 0.25], ["Se", "4c", 0, 0.8246, 0.25], ["Se", "8e", 0.3702, 0, 0]], "relaxed_in": "r²SCAN+rVV10", "starting_structure": "a calculated one from the Open Quantum Materials Database"}, "values": {"plasma_frequency_eV": 1.01, "rms_fermi_velocity_1e5_m_per_s": 1.79, "resistivity_times_mean_free_path_1e-16_ohm_m2": 94.9, "lowest_plasma_frequency_eV": 0.49, "highest_plasma_frequency_eV": 1.56, "resistivity_times_mean_free_path_along_best_axis_1e-16_ohm_m2": 43.3, "resistivity_times_mean_free_path_along_worst_axis_1e-16_ohm_m2": 328, "spin_polarisation_of_current_percent": 100}, "ground_state": {"method": "r²SCAN+rVV10", "program": "dft", "energy_above_hull_meV_per_atom": 44, "magnetic_order": "ferromagnetic"}, "notes_on_the_results": {"notes": ["The plasma frequency is 1.56 eV along c, 0.63 along b and 0.49 along a, with a root mean square of 1.01.", "The resistivity times λ is 43.3 × 10⁻¹⁶ Ω m² along c, 183 along b and 328 along a, with a harmonic mean of 94.9.", "The mean plasma frequency is 1.01 eV for the majority spin and 0.00 eV for the minority spin, which add in squares. In these sums the two spins have 0.40 and 0.00 states per eV and atom. With one relaxation time, the current's spin polarisation is 100%, in favour of the majority spin."]}, "run_times": {"this_property": ["r²SCAN+rVV10 single point with band energies, 7 runs (12 atoms, 256 k-points, spin-polarised): from 22 s (bands at 42 k-points) to 2.2 min (bands at 622 k-points) on 16 vCPUs, summing to 8.8 min.", "BoltzTraP2, band interpolation and Boltzmann transport, 4 runs (12 atoms, 7 bands): from 2 s (244 irreducible k-points) to 5 s (622 irreducible k-points) on 4 vCPUs (Intel Xeon), summing to 13 s.", "Together these used 2.4 vCPU-hours."]}}